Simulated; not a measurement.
{"formula": "Mn2PdCuN", "space_group": "P4/mmm", "property": "Bader charges", "method": {"name": "r²SCAN, with Bader's analysis of the density", "program": "our DFT code", "known_error": "In our tests on over 100 crystals, our DFT code's and VASP's mean charges of an element differed by 0.01 e in the median, and by about 0.3 e at most, in perchlorates, where our DFT code's match a calculation with all the electrons."}, "notes": ["A Bader charge is not an oxidation state: in a salt it's usually smaller, and in an alloy it also counts how the atoms share the space.", "Our own script averages the atoms' charges, and gives any maximum of the density on a bond between two like atoms of a non-metal or metalloid to those atoms.", "Electrons between the atoms, as in an electride, count as an atom's unless the density has a maximum there.", "The remaining notes are on the crystal's structure and ground state.", "r²SCAN can give a metal moments that are too large, or that the real one lacks, and can choose the wrong order.", "r²SCAN's large moments on Mn made several metals' volumes over 5% too large in our tests."], "structure": {"cell": {"a": 3.983, "c": 3.857}, "sites": [["Mn", "2e", 0, 0.5, 0.5], ["Pd", "1a", 0, 0, 0], ["Cu", "1c", 0.5, 0.5, 0], ["N", "1d", 0.5, 0.5, 0.5]], "relaxed_in": "r²SCAN", "starting_structure": "a calculated one from the Alexandria database"}, "values": {"mean_charges_e": {"Mn": 1.0, "Pd": -0.91, "Cu": 0.42, "N": -1.52}, "mean_basin_volumes_Å3": {"Mn": 10.5, "Pd": 19.9, "Cu": 11.0, "N": 9.3}}, "ground_state": {"method": "r²SCAN", "program": "our DFT code", "energy_above_hull_meV_per_atom": 76, "magnetic_order": "antiferromagnetic"}, "run_times": {"this_property": ["Our DFT code, r²SCAN single point with Bader charges (20 atoms, 500 k-points, spin-polarised): 61 s on 16 vCPUs (Intel Xeon)."]}}